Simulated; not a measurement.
{"material": "amorphous Ga₀.₇Al₀.₃O₀.₉₁N₀.₃₉ on 4H-SiC", "family": "amorphous insulators on GaN and silicon carbide", "design": {"channel": "4H-SiC", "host": "Ga", "guest": "Al", "share": 0.3, "nitrogen": 0.3}, "what": "one cell of amorphous Ga₀.₇Al₀.₃O₀.₉₁N₀.₃₉", "formula": "Al17Ga39N22O51", "method": "Quenched from the melt with the learned potential PET-MAD, which also gave the vibrations, and relaxed with its cell in r²SCAN (our DFT code). The gap with vibrations is from one snapshot, so its difference from the gap at rest is noisy. A gap is at Γ. It passes over one filled level for every 20 anions, and up to as many empty ones that are spread over fewer than ten atoms. The optical permittivity is from r²SCAN in VASP.", "check_against_measurements": {"summary": "Barriers for holes were compared with 18 photoemission values from three groups, mostly of simple oxides on GaN. A change of insulator within one group's values was 0.63 eV off, against 1.03 eV for predicting no change, but among the metal oxides alone it was hardly better than predicting no change. Barriers for electrons failed the same check (1.6 eV off, no better than no change), and oxynitrides, the interface's own dipole and the other properties are unchecked.", "properties": {"barrier for holes": {"bar": "missed, with an error in a change of 0.63 eV, where 0.5 was allowed and predicting no change gives 1.03", "least_change_taken_as_resolved": "0.65 eV"}}, "failed": {"barrier for electrons": "an error in a change of 1.63 eV, against a bar of 0.50 and 1.60 for predicting no change"}}, "known_limit": "Against 12 measured cases on GaN and SiC, ten of this method's conduction edges were within about 0.8 eV, as often high as low. MgO's was about 3 eV too low, and that of an oxide of Al and Ti 1.5 eV too high. So a change in the barrier for electrons between insulators was no better than predicting none.", "caveats": ["By our own rule, a cell is partly crystallised if its cations' strongest Bragg peak is over half a perfect crystal's. Glassy ones have 0.15 to 0.4 of it, and some lie between.", "The hybrid's gaps of these glasses can miss those of real films by about 2 eV either way. Silica's is 9.9 eV against a measured 8.9 (Afanas'ev and Stesmans, 2000), and MgO's barriers on GaN are 2.3 eV for holes and 0.1 for electrons, against a measured 1.2 and 2.8 (Supardan and colleagues, 2019)."], "quench_ps": 15.0, "partly_crystallised": false, "density_g_cm3": 4.531, "optical_permittivity_zz": 3.747, "gap_ev": {"r2scan": 2.41, "hse06": 3.351, "dielectric_dependent_pbe0": 4.225, "dielectric_dependent_pbe0_with_vibrations": 3.974}, "cations": {"Al": {"anions_around": 4.353, "median_bond_angstrom": 1.814}, "Ga": {"anions_around": 4.128, "median_bond_angstrom": 1.909}}, "largest_force_left_ev_angstrom": 0.011, "structure_from_learned_potential": {"lattice_angstrom": [[11.649, 0.0, 0.0], [0.0, 11.649, 0.0], [0.0, 0.0, 11.649]], "sites_fractional": [["O", 0.7119, 0.4392, 0.2022], ["O", 0.0297, 0.9006, 0.1641], ["N", 0.3956, 0.0818, 0.3216], ["Ga", 0.7908, 0.4614, 0.3532], ["N", 0.5209, 0.3154, 0.3338], ["Ga", 0.2371, 0.5021, 0.5553], ["N", 0.6632, 0.8608, 0.6068], ["N", 0.9101, 0.9604, 0.5441], ["Ga", 0.3842, 0.9406, 0.2246], ["O", 0.6507, 0.1625, 0.1744], ["O", 0.2725, 0.3469, 0.9138], ["N", 0.1407, 0.1902, 0.4039], ["O", 0.6561, 0.7078, 0.1748], ["N", 0.9164, 0.1359, 0.0501], ["Ga", 0.0, 0.8262, 0.5372], ["O", 0.9464, 0.4999, 0.7211], ["O", 0.4577, 0.686, 0.028], ["Ga", 0.9959, 0.443, 0.9659], ["O", 0.8069, 0.7151, 0.7834], ["Ga", 0.1425, 0.8541, 0.2787], ["Ga", 0.9293, 0.0224, 0.1675], ["Ga", 0.193, 0.3307, 0.3404], ["O", 0.2629, 0.5182, 0.7095], ["Ga", 0.1815, 0.0732, 0.7757], ["Ga", 0.5663, 0.4855, 0.7187], ["Al", 0.9941, 0.2519, 0.1624], ["Ga", 0.648, 0.0177, 0.2491], ["Ga", 0.478, 0.0608, 0.4643], ["Al", 0.8679, 0.8333, 0.8606], ["O", 0.1416, 0.8286, 0.6202], ["N", 0.9449, 0.3943, 0.1103], ["Al", 0.5691, 0.5736, 0.4972], ["Al", 0.1943, 0.6227, 0.9771], ["Ga", 0.5829, 0.2139, 0.6423], ["O", 0.1916, 0.9473, 0.4024], ["Ga", 0.238, 0.9494, 0.5556], ["O", 0.5101, 0.4206, 0.0856], ["Ga", 0.0017, 0.492, 0.2272], ["Ga", 0.6649, 0.2293, 0.3763], ["Al", 0.2654, 0.2958, 0.0542], ["O", 0.6419, 0.5315, 0.3752], ["N", 0.7644, 0.824, 0.3682], ["O", 0.032, 0.3483, 0.3049], ["Ga", 0.4143, 0.2295, 0.2371], ["N", 0.2688, 0.3606, 0.4884], ["Al", 0.9833, 0.2805, 0.7336], ["Ga", 0.3557, 0.636, 0.7667], ["N", 0.8946, 0.6966, 0.5509], ["Ga", 0.8346, 0.5633, 0.8102], ["Al", 0.5374, 0.7793, 0.102], ["Al", 0.9432, 0.5476, 0.5787], ["O", 0.2487, 0.7061, 0.8594], ["O", 0.1165, 0.6968, 0.0776], ["N", 0.0255, 0.8455, 0.8676], ["Ga", 0.5528, 0.2458, 0.0372], ["Ga", 0.9875, 0.0774, 0.6145], ["Ga", 0.0303, 0.8129, 0.0256], ["O", 0.0822, 0.5318, 0.5176], ["Al", 0.1919, 0.4115, 0.8082], ["Al", 0.3738, 0.683, 0.355], ["N", 0.967, 0.235, 0.5568], ["O", 0.4526, 0.1972, 0.5525], ["O", 0.4637, 0.541, 0.833], ["O", 0.6652, 0.0922, 0.6712], ["O", 0.0058, 0.1271, 0.7715], ["Ga", 0.7556, 0.7277, 0.6299], ["N", 0.1704, 0.0865, 0.6174], ["O", 0.3098, 0.7972, 0.2713], ["O", 0.6392, 0.6104, 0.6246], ["Ga", 0.8202, 0.3119, 0.5688], ["Ga", 0.7852, 0.4202, 0.0672], ["Al", 0.1644, 0.2397, 0.5591], ["Ga", 0.228, 0.0837, 0.3307], ["O", 0.8361, 0.4605, 0.5167], ["N", 0.4102, 0.945, 0.5651], ["O", 0.4153, 0.5629, 0.2672], ["O", 0.1574, 0.5416, 0.2635], ["Ga", 0.7556, 0.9442, 0.4859], ["O", 0.4188, 0.9491, 0.0459], ["O", 0.0149, 0.3119, 0.8813], ["Al", 0.7115, 0.3335, 0.8264], ["O", 0.8254, 0.2944, 0.7343], ["Ga", 0.4319, 0.3398, 0.4761], ["O", 0.8151, 0.2922, 0.3656], ["O", 0.2731, 0.6306, 0.4561], ["Ga", 0.5138, 0.8131, 0.5557], ["O", 0.538, 0.8839, 0.23], ["O", 0.4841, 0.4679, 0.5678], ["O", 0.6988, 0.484, 0.8081], ["Ga", 0.1537, 0.8189, 0.784], ["N", 0.2912, 0.3456, 0.2137], ["Ga", 0.2995, 0.0608, 0.0346], ["O", 0.2733, 0.9289, 0.7761], ["N", 0.6435, 0.06, 0.4076], ["Al", 0.9753, 0.2289, 0.3935], ["N", 0.0459, 0.7682, 0.3796], ["O", 0.8593, 0.5275, 0.9607], ["Ga", 0.8842, 0.7158, 0.3761], ["Ga", 0.0442, 0.1631, 0.9495], ["O", 0.1346, 0.323, 0.6934], ["N", 0.3973, 0.1971, 0.0724], ["O", 0.5251, 0.9455, 0.8089], ["O", 0.4252, 0.7533, 0.6888], ["N", 0.7069, 0.3029, 0.9814], ["O", 0.6687, 0.2893, 0.5315], ["O", 0.9572, 0.1399, 0.2692], ["O", 0.8688, 0.7878, 0.0117], ["Ga", 0.6335, 0.7481, 0.3294], ["Al", 0.546, 0.9706, 0.9577], ["O", 0.2938, 0.5357, 0.0523], ["Ga", 0.1194, 0.6287, 0.396], ["Al", 0.2934, 0.5013, 0.1995], ["O", 0.6291, 0.8597, 0.0144], ["Al", 0.6671, 0.9616, 0.7351], ["O", 0.2363, 0.0036, 0.181], ["N", 0.8989, 0.5731, 0.3097], ["N", 0.5095, 0.7107, 0.4315], ["Ga", 0.4503, 0.536, 0.9959], ["O", 0.7751, 0.9427, 0.8323], ["O", 0.5736, 0.321, 0.7566], ["Ga", 0.5572, 0.4553, 0.2444], ["N", 0.1852, 0.0885, 0.9287], ["Ga", 0.7566, 0.1513, 0.0297], ["Al", 0.4088, 0.9027, 0.7247], ["O", 0.6154, 0.1022, 0.9637], ["O", 0.1259, 0.2385, 0.0889], ["Ga", 0.7554, 0.8186, 0.108], ["O", 0.7785, 0.964, 0.1701], ["O", 0.1159, 0.5179, 0.8991]]}, "structure_after_r2scan": {"lattice_angstrom": [[11.339, -0.036, 0.088], [-0.036, 11.963, 0.178], [0.088, 0.178, 11.627]], "sites_fractional": [["O", 0.7207, 0.4454, 0.2153], ["O", 0.0366, 0.9003, 0.1665], ["N", 0.394, 0.0925, 0.3334], ["Ga", 0.7993, 0.4627, 0.362], ["N", 0.5279, 0.3194, 0.3362], ["Ga", 0.2323, 0.4966, 0.5539], ["N", 0.6635, 0.8595, 0.59], ["N", 0.9104, 0.9562, 0.5308], ["Ga", 0.3795, 0.9474, 0.259], ["O", 0.6536, 0.1671, 0.1646], ["O", 0.2813, 0.3438, 0.9135], ["N", 0.1432, 0.1939, 0.4029], ["O", 0.6177, 0.7161, 0.1743], ["N", 0.9301, 0.1363, 0.0545], ["Ga", 0.9966, 0.8206, 0.5325], ["O", 0.9405, 0.5225, 0.7334], ["O", 0.4461, 0.7158, 0.0084], ["Ga", 0.9879, 0.4337, 0.9559], ["O", 0.7892, 0.7219, 0.7924], ["Ga", 0.1419, 0.8498, 0.2848], ["Ga", 0.9361, 0.023, 0.1727], ["Ga", 0.1988, 0.3326, 0.3373], ["O", 0.2651, 0.5118, 0.707], ["Ga", 0.1751, 0.0639, 0.7763], ["Ga", 0.5585, 0.4821, 0.7255], ["Al", 0.9975, 0.2512, 0.1649], ["Ga", 0.6411, 0.0292, 0.2422], ["Ga", 0.4796, 0.0658, 0.4725], ["Al", 0.8459, 0.8323, 0.8798], ["O", 0.1342, 0.8305, 0.6201], ["N", 0.9438, 0.3879, 0.1062], ["Al", 0.5652, 0.574, 0.505], ["Al", 0.1853, 0.6157, 0.974], ["Ga", 0.5859, 0.2118, 0.6511], ["O", 0.1888, 0.9513, 0.3967], ["Ga", 0.2332, 0.9507, 0.5529], ["O", 0.5265, 0.4583, 0.0868], ["Ga", 0.0044, 0.4868, 0.2142], ["Ga", 0.6692, 0.2305, 0.3834], ["Al", 0.2787, 0.2946, 0.0543], ["O", 0.6491, 0.5493, 0.3799], ["N", 0.7614, 0.8117, 0.3365], ["O", 0.035, 0.346, 0.2991], ["Ga", 0.4236, 0.2323, 0.2392], ["N", 0.2683, 0.3598, 0.4877], ["Al", 0.9872, 0.2594, 0.7378], ["Ga", 0.3477, 0.6354, 0.7637], ["N", 0.8851, 0.6948, 0.5475], ["Ga", 0.8225, 0.5748, 0.8212], ["Al", 0.5158, 0.8153, 0.0863], ["Al", 0.9348, 0.5501, 0.5876], ["O", 0.2312, 0.6992, 0.851], ["O", 0.0995, 0.6818, 0.0739], ["N", 0.0098, 0.8459, 0.874], ["Ga", 0.5625, 0.2257, 0.0285], ["Ga", 0.9877, 0.0705, 0.606], ["Ga", 0.0219, 0.8067, 0.0323], ["O", 0.0729, 0.5221, 0.5234], ["Al", 0.1963, 0.404, 0.808], ["Al", 0.3663, 0.6779, 0.357], ["N", 0.9693, 0.2296, 0.5578], ["O", 0.4533, 0.1966, 0.5605], ["O", 0.4605, 0.5488, 0.8352], ["O", 0.6772, 0.0933, 0.6565], ["O", 0.0027, 0.1117, 0.7684], ["Ga", 0.7477, 0.7278, 0.6343], ["N", 0.1694, 0.0832, 0.6145], ["O", 0.3086, 0.799, 0.279], ["O", 0.6312, 0.6127, 0.6316], ["Ga", 0.8244, 0.3106, 0.5722], ["Ga", 0.7779, 0.4192, 0.0729], ["Al", 0.1654, 0.2368, 0.5586], ["Ga", 0.2225, 0.0894, 0.3259], ["O", 0.8306, 0.4593, 0.5262], ["N", 0.4066, 0.9438, 0.5632], ["O", 0.4144, 0.5632, 0.2726], ["O", 0.16, 0.5335, 0.2594], ["Ga", 0.7567, 0.9387, 0.4645], ["O", 0.4437, 0.9497, 0.0103], ["O", 0.0181, 0.3017, 0.8816], ["Al", 0.7141, 0.3369, 0.829], ["O", 0.831, 0.2962, 0.7377], ["Ga", 0.435, 0.337, 0.48], ["O", 0.8215, 0.2954, 0.3709], ["O", 0.2608, 0.6226, 0.4541], ["Ga", 0.5058, 0.8125, 0.5518], ["O", 0.5297, 0.9105, 0.2204], ["O", 0.4873, 0.4606, 0.5713], ["O", 0.6947, 0.4817, 0.8101], ["Ga", 0.1383, 0.8162, 0.7849], ["N", 0.3029, 0.3483, 0.2095], ["Ga", 0.3247, 0.0548, 0.0273], ["O", 0.2621, 0.9231, 0.7769], ["N", 0.646, 0.0629, 0.4024], ["Al", 0.9768, 0.2296, 0.3932], ["N", 0.0472, 0.7604, 0.3821], ["O", 0.8541, 0.5266, 0.9669], ["Ga", 0.8838, 0.7108, 0.3718], ["Ga", 0.0671, 0.1668, 0.9631], ["O", 0.1373, 0.3145, 0.6953], ["N", 0.408, 0.1954, 0.0754], ["O", 0.5287, 0.9502, 0.7885], ["O", 0.4184, 0.7558, 0.6888], ["N", 0.7111, 0.3039, 0.9843], ["O", 0.6694, 0.2884, 0.5351], ["O", 0.9579, 0.1395, 0.2735], ["O", 0.8572, 0.7894, 0.0335], ["Ga", 0.6293, 0.7155, 0.3298], ["Al", 0.5897, 0.9671, 0.9287], ["O", 0.2972, 0.5441, 0.0493], ["Ga", 0.1, 0.6111, 0.3898], ["Al", 0.2998, 0.5009, 0.1941], ["O", 0.6462, 0.8659, 0.0215], ["Al", 0.669, 0.9607, 0.7105], ["O", 0.2526, 0.009, 0.1775], ["N", 0.9207, 0.5671, 0.3202], ["N", 0.5009, 0.7066, 0.4378], ["Ga", 0.4597, 0.568, 0.9995], ["O", 0.7498, 0.9377, 0.8342], ["O", 0.5741, 0.3164, 0.762], ["Ga", 0.5585, 0.4619, 0.2438], ["N", 0.2033, 0.0919, 0.9255], ["Ga", 0.7715, 0.1562, 0.0281], ["Al", 0.4025, 0.8996, 0.7262], ["O", 0.6369, 0.1047, 0.9492], ["O", 0.1366, 0.2376, 0.0954], ["Ga", 0.7479, 0.8219, 0.1455], ["O", 0.7802, 0.9758, 0.1746], ["O", 0.1184, 0.505, 0.8996]]}, "run_times": ["r²SCAN and HSE06 on the channel's crystal in our DFT code (8 atoms): 8 s on 16 vCPUs (Intel Xeon).", "melt, quench and vibrations of the glass with PET-MAD, 6 runs (129 atoms): 3,050 to 4,004 s each on 4 vCPUs (AMD EPYC).", "r²SCAN relaxation of the glass in our DFT code, 6 runs (129 atoms): 147 to 541 s each on 16 vCPUs (AMD EPYC, Intel Xeon).", "levels of the glass in our DFT code, once with HSE06 and twice with dielectric-dependent PBE0, 6 runs (129 atoms): 323 to 1,130 s each on 16 vCPUs (AMD EPYC, Intel Xeon).", "melt and quench of the insulator on the channel with PET-MAD, 10 runs (303 atoms): 1,289 to 2,778 s each on 16 vCPUs (AMD EPYC).", "r²SCAN relaxation of the stack in our DFT code, 10 runs (399 atoms): 209 to 586 s each on 16 vCPUs (Intel Xeon)."]}